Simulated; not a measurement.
{"formula": "MnB4", "space_group": "Pnnm", "property": "dilute substitutional solute", "of": {"solute": "Ga"}, "method": {"name": "r²SCAN supercell, relaxed in a fixed cell and corrected for its strain", "program": "dft", "known_error": "In pure non-magnetic metals, plain r²SCAN missed 22 measured heats of solution by 0.13 eV on average and up to 0.5, 32 changes of volume by 0.6 Å³ and up to 3.8, with transition metals' the worst, and 18 bindings with a vacancy by 0.07 eV and up to 0.2, and all three heats at saturation were 0.3 to 0.7 eV too high; no compound was checked; no magnet was checked in this functional."}, "notes": ["One atom of Ga took the place of one of B or Mn in an antiferromagnetic supercell of 80 atoms that repeats every 9.2 Å, and the atoms were relaxed in the fixed cell. Each of three unlike sites was calculated.", "An element's sites are numbered in the order in which the structure lists them.", "The remaining notes are on the crystal's structure and ground state.", "r²SCAN can give a metal moments that are too large, or that the real one lacks, and can choose the wrong order."], "structure": {"cell": {"a": 4.594, "b": 5.336, "c": 2.938}, "sites": [["Mn", "2a", 0, 0, 0], ["B", "4g", 0.1666, 0.3691, 0], ["B", "4g", 0.2345, 0.6835, 0]], "relaxed_in": "r²SCAN", "starting_structure": "a calculated one from the Materials Project"}, "values": {"replaces": "B", "site": ["B", "4g", 0.1666, 0.3691, 0], "heat_of_solution_from_its_element_eV": 3.01, "chemical_potential_of_the_replaced_atom_for_that_heat_from_its_element_eV": -0.09, "heat_of_solution_at_saturation_eV": 3.01, "change_of_volume_Å3_per_solute_atom": 9.8}, "ground_state": {"method": "r²SCAN", "program": "dft", "energy_above_hull_meV_per_atom": 0, "magnetic_order": "antiferromagnetic"}, "notes_on_the_results": {"notes": ["Its heat of solution on B1 is 3.01 eV, counted from α-Ga (space group Cmce). That is for the growth of the host that favours the solute most, with a chemical potential, counted from the element at 0 K, of −0.09 eV for B, in equilibrium with solid MnB₂ from the Materials Project. The heat would be 3.20 eV on B2 and 4.27 eV on Mn, in the growth that favours each. So those differences needn't be site preferences. The Ga prefers the site of B1 to that of Mn by 1.60 eV where the host is grown poorest in B, and the site of B1 to that of Mn by 1.18 eV where it is poorest in Mn. None of the compounds of Ga that were calculated would form first in that growth, so the heat at saturation is the same. The higher the heat at saturation, the less dissolves.", "With the Ga on B1, relaxing moves the nearest atoms: 4 B by 0.19 Å outwards on average. The Ga ends 0.04 Å off the site, and as nearest neighbours has 5 B at 1.92 to 2.13 Å and 1 Mn at 2.23 Å. By the cell's stress and the host's bulk modulus, each atom of Ga would swell the crystal by 9.8 Å³, or 135% of a mean atom's volume. For the fixed cell's strain, 0.10 eV has been taken off its energy there. For a large misfit, larger cells changed the heats by up to 0.2 eV in our three tests, and may change them by more. The Ga has next to no moment.", "On B2 the Ga would change the volume by +10.3 Å³, and has 4 B at 1.92 to 2.09 Å and 3 Mn at 2.16 to 2.27 Å. On Mn it would change the volume by +4.6 Å³, and has 12 B at 2.04 to 2.30 Å.", "No site between the atoms was calculated. Each cell was relaxed again after the Ga had been pushed 0.3 Å off its place, so that no symmetry could hold it. That gained no more than 0.02 eV. A lower form may still have been missed. Zero-point motion and the entropy of vibrations are left out."]}, "run_times": {"this_property": ["Choice of a supercell: 3 s on 16 vCPUs (AMD EPYC).", "r²SCAN single point, 6 runs (spin-polarised): from 17 s (10 atoms, 2,048 k-points) to 6.1 min (80 atoms, 256 k-points) on 16 vCPUs, summing to 13 min.", "r²SCAN relaxation in a fixed cell, 9 runs (80 atoms, 3×3×3 k-mesh, spin-polarised): from 35 s to 97 s (both of those: 6 steps) on 16 vCPUs (AMD EPYC), summing to 10 min.", "Together these used 6.1 vCPU-hours.", "Its runs, timed or not, include those on the perfect crystal, but not any shared ones behind its elements' energies and its competing phases."]}}